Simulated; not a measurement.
{"title": "The resistivity that dilute F adds to MoSi2", "method": "Plane-wave PAW DFT in our DFT code, at 570 eV with a Fermi–Dirac smearing of 0.1 eV. In a small cell of 81 sites, r²SCAN relaxed each defect from one or more shaken starts with no symmetry, and the lowest end was searched for lower electronic and magnetic states in each functional but LAK, which is run without spin, and only where r²SCAN finds no moment. A moment that gains under 0.01 eV is dropped. That form, and up to two within 0.2 eV of it, were then relaxed with their symmetry held in a large cell of 225 sites at the crystal's own lattice, which chose between them. The resistivity is that of a lone defect in the infinite metal, to all orders in the large cell's self-consistent potential (on 3×3×3 k-points), and is averaged over its equivalent sites and orientations. One at.% is one defect for each 100 of the crystal's atoms. PBEsol, RPBE and LAK take the same structure, scaled to their own volume of the crystal. It's the cold, dilute limit, with no phonons, clusters or Kondo effect, and with no spin–orbit coupling unless that is named.", "our tests": "In our r²SCAN tests on about ten symmetric defects in six good metals, a denser mesh or a smearing of 0.04 eV changed the resistivity by at most 2%, and a cell of half the size by at most 4% (or 5% for one very weak scatterer). On 28 impurities' places, about twice as many fresh starts of the same kinds found nothing lower by more than about 0.01 eV, but other kinds of start often did. The functionals' spread is no bound on the error. Every guest between the sites also had a separate search, which began with it in a host atom's place. That found a lower form for about one in twelve, all in compounds, and their records give that form or tell of it. About half of all the guests between the sites also had a wider search in VASP, which led to a form lower than ours for about 4% of them, so some of the rest probably have one too. Where H, B, C, N, O, F, P, S, Cl or Ar stands for a host atom, it was also searched from farther off that site. That found a lower form or pair at about one site in five, as their records say. Other guests had that search only in a few roomy hosts. About 600 of the searched sites also had a wider search in VASP, which led to a still lower form or pair at about 4% of them, so some of the rest probably have one too.", "lab check": "This method passed its lab check on elemental metals. The main method differed from the measured residual resistivities of 67 solutes and vacancies, in 12 elemental metals, by 30% on average, where our limit for passing is 35%. The 6 vacancies were off by a factor of 1.6 on average (5 too high), and the 12 solutes in cobalt by a factor of 1.6 on average (11 too low). The worst was a magnetic solute, too low by a factor of 4.9 in r²SCAN, but within a quarter in three other functionals. The main method differed from 6 less certain values, among them Ru's only two, by a factor of 2.3 on average. We found no measurement for Rh, Ir or a compound.", "host": {"formula": "MoSi2", "structure": "C11b", "space group": "I4/mmm (139)", "a, b and c in r²SCAN, Å": [3.202, 3.202, 7.819]}, "defects": [{"defect": "F between the sites", "the added resistivity in the dilute limit, in µΩ·cm per at.%, as a mean over directions": {"r²SCAN": 29.3, "PBEsol": 25.9, "RPBE": 27.5, "LAK": 34.5}, "the methods' range, as % of their mean": 29, "that resistivity along each axis, in r²SCAN": {"a": 35.2, "c": 17.6}, "that resistivity from the small cell, in r²SCAN": {"relaxed": 36.1}, "the relaxed defect, in r²SCAN": {"nearest atoms' distances from it, Å (and those of their sites in the perfect crystal)": ["1 Si at 1.57 (0.93)"], "largest move of a host atom, Å": 0.63, "swelling of the crystal at a fixed number of sites, Å³, from the stress": 17.3, "Bader charge, e": -0.98, "host atoms' median Bader charges, e": {"Mo": 0.15, "Si": -0.08}}, "search": {"starts": 7, "of which ended in this form": 2, "next lowest ends, in r²SCAN": [{"eV higher, in the large cell": 0.13, "nearest atoms": {"Si": 1, "Mo": 2}, "shortest distance, Å": 1.7}]}, "doubts": ["Some of these results are doubtful; see the notes after them."], "notes_on_the_results": {"doubts": ["Defects add very much in this crystal, as they do in semimetals. The value is only the slope at vanishing concentration, with the pure, cold crystal's Fermi level. A whole at.% would shift and blur the bands, and may add far less, as it may at room temperature.", "The small cell's value is 23% higher, so the large one's may not have converged.", "In r²SCAN, PBEsol, RPBE and LAK the program warns that the defect's disturbance fills the supercell."]}}, {"defect": "F bound to a vacancy on the Mo site", "the added resistivity in the dilute limit, in µΩ·cm per at.%, as a mean over directions": {"r²SCAN": 79.1, "PBEsol": 84.4, "RPBE": 83.6, "LAK": 73.8}, "the methods' range, as % of their mean": 13, "that resistivity along each axis, in r²SCAN": {"a": 108.0, "c": 21.3}, "that resistivity from the small cell, in r²SCAN": {"relaxed": 70.3, "with the host's atoms left on their sites": 66.9}, "the relaxed defect, in r²SCAN": {"nearest atoms' distances from it, Å (and those of their sites in the perfect crystal)": ["1 Si at 1.68 (1.43)"], "largest move of a host atom, Å": 0.25, "distance from the site's middle, Å": 1.19, "swelling of the crystal at a fixed number of sites, Å³, from the stress": 4.1, "Bader charge, e": -0.95, "host atoms' median Bader charges, e": {"Mo": 0.15, "Si": -0.08}}, "search": {"starts": 6, "of which ended in this form": 6}, "doubts": ["Some of these results are doubtful; see the notes after them."], "notes_on_the_results": {"doubts": ["Defects add very much in this crystal, as they do in semimetals. The value is only the slope at vanishing concentration, with the pure, cold crystal's Fermi level. A whole at.% would shift and blur the bands, and may add far less, as it may at room temperature."]}}, {"defect": "F on the Si site", "the added resistivity in the dilute limit, in µΩ·cm per at.%, as a mean over directions": {"r²SCAN": 265.0, "PBEsol": 205.0, "RPBE": 225.0, "LAK": 357.0}, "the methods' range, as % of their mean": 58, "that resistivity along each axis, in r²SCAN": {"a": 207.0, "c": 380.0}, "that resistivity from the small cell, in r²SCAN": {"relaxed": 370.0, "with the host's atoms left on their sites": 438.0}, "the relaxed defect, in r²SCAN": {"nearest atoms' distances from it, Å (and those of their sites in the perfect crystal)": ["1 Mo at 2.13 (2.10)", "4 Si at 2.48 (2.41)"], "largest move of a host atom, Å": 0.09, "distance from the site's middle, Å": 0.52, "swelling of the crystal at a fixed number of sites, Å³, from the stress": 1.6, "Bader charge, e": -0.78, "host atoms' median Bader charges, e": {"Mo": 0.15, "Si": -0.08}}, "search": {"starts": 6, "of which ended in this form": 6}, "doubts": ["Some of these results are doubtful; see the notes after them."], "notes_on_the_results": {"doubts": ["Defects add very much in this crystal, as they do in semimetals. The value is only the slope at vanishing concentration, with the pure, cold crystal's Fermi level. A whole at.% would shift and blur the bands, and may add far less, as it may at room temperature.", "The small cell's value is 40% higher, so the large one's may not have converged.", "In r²SCAN, PBEsol, RPBE and LAK the program warns that the defect's disturbance fills the supercell."]}}], "where it sits": {"about": "Each place's energy over the lowest one's, in eV, with any host atom that it replaces returned to the crystal. Vibrations are left out, and this doesn't say how much dissolves. The energies depend on the host's chemical potentials, and are given at the two outer bounds, where one of its own point defects costs nothing. A compound that forms a second phase first can stop an eV or more short of either. A functional is left out if those defects lack it, or if in it they would form by themselves. A place that is lowest at both bounds is lowest at any composition, and otherwise these don't settle it.", "at the bound that is rich in Mo": {"between the sites": {"r²SCAN": 3.45, "PBEsol": 3.54, "RPBE": 3.48}, "bound to a vacancy on the Mo site": {"r²SCAN": 5.07, "PBEsol": 5.01, "RPBE": 4.75}, "on the Si site": {"r²SCAN": 0.0, "PBEsol": 0.0, "RPBE": 0.0}}, "at the bound that is rich in Si": {"between the sites": {"r²SCAN": 4.28, "PBEsol": 4.28, "RPBE": 4.09}, "bound to a vacancy on the Mo site": {"r²SCAN": 0.0, "PBEsol": 0.0, "RPBE": 0.0}, "on the Si site": {"r²SCAN": 3.79, "PBEsol": 3.62, "RPBE": 3.29}}, "halfway between those": {"between the sites": {"r²SCAN": 1.97, "PBEsol": 2.1, "RPBE": 2.14}, "bound to a vacancy on the Mo site": {"r²SCAN": 0.64, "PBEsol": 0.69, "RPBE": 0.73}, "on the Si site": {"r²SCAN": 0.0, "PBEsol": 0.0, "RPBE": 0.0}}}, "series": ["The resistivity of F between the sites in conductors for wiring (those whose own defects typically add over 60 µΩ·cm per at.%)", "The resistivity of foreign atoms between the sites of MoSi2", "The resistivity of F in place of an atom in conductors for wiring (those whose own defects typically add over 60 µΩ·cm per at.%)", "The resistivity of foreign atoms on the Mo site of MoSi2", "The resistivity of foreign atoms on the Si site of MoSi2"], "structures, in r²SCAN": {"crystal": {"primitive vectors, Å": [[0.0, -3.2017, 0.0], [-3.2017, 0.0, 0.0], [1.6009, -1.6009, -3.9094]], "atoms, Å": ["Mo 0 0 0", "Si -1.6009 -1.6009 -1.288", "Si 0 -3.2017 -2.6215"], "supercell, in primitive vectors": [[0, 5, 0], [-5, 0, 0], [-4, 4, 3]]}, "F between the sites": {"place in the crystal, Å": [0.0, 0.0, -1.687], "nearest atoms, from there": ["F 0 0 0", "Si 0 0 -1.568", "Mo 0 0 1.974", "Si -1.729 1.729 0.425", "Si 1.729 1.729 0.425", "Si -1.729 -1.729 0.425", "Si 1.729 -1.729 0.425", "Mo 1.628 1.628 -2.28", "Mo -1.628 1.628 -2.28", "Mo 1.628 -1.628 -2.28", "Mo -1.628 -1.628 -2.28", "Si 0 3.159 -0.938", "Si -3.159 0 -0.938", "Si 3.159 0 -0.938", "Si 0 -3.159 -0.938", "Mo 0 -3.182 1.685", "Mo 0 3.182 1.685", "Mo -3.182 0 1.685", "Mo 3.182 0 1.685", "Si 1.592 1.592 3.026", "Si -1.592 1.592 3.026", "Si 1.592 -1.592 3.026", "Si -1.592 -1.592 3.026", "Si 0 0 -3.781", "Si 0 0 4.401"]}, "F bound to a vacancy on the Mo site": {"place in the crystal, Å": [0.0, 0.0, 0.0], "nearest atoms, from there": ["F 0 0 -1.194", "Si 1.538 1.538 1.228", "Si -1.538 1.538 1.228", "Si 1.538 -1.538 1.228", "Si -1.538 -1.538 1.228", "Si 0 0 2.618", "Si -1.719 1.719 -1.265", "Si 1.719 1.719 -1.265", "Si -1.719 -1.719 -1.265", "Si 1.719 -1.719 -1.265", "Si 0 0 -2.871", "Mo 0 -3.214 -0.001", "Mo 0 3.214 -0.001", "Mo -3.214 0 -0.001", "Mo 3.214 0 -0.001", "Si 0 3.179 -2.598", "Si -3.179 0 -2.598", "Si 3.179 0 -2.598", "Si 0 -3.179 -2.598", "Si 0 3.206 2.612", "Si -3.206 0 2.612", "Si 3.206 0 2.612", "Si 0 -3.206 2.612", "Mo 1.597 1.597 3.896", "Mo -1.597 1.597 3.896", "Mo 1.597 -1.597 3.896", "Mo -1.597 -1.597 3.896"]}, "F on the Si site": {"place in the crystal, Å": [-1.601, -1.601, -1.288], "nearest atoms, from there": ["F 0 0 -0.518", "Si 0 0 2.484", "Mo 0 0 -2.651", "Mo 1.655 -1.655 1.324", "Mo -1.655 -1.655 1.324", "Mo 1.655 1.655 1.324", "Mo -1.655 1.655 1.324", "Si 1.659 1.659 -1.331", "Si -1.659 1.659 -1.331", "Si 1.659 -1.659 -1.331", "Si -1.659 -1.659 -1.331", "Si 0 -3.13 0.009", "Si 0 3.13 0.009", "Si -3.13 0 0.009", "Si 3.13 0 0.009", "Si 0 3.19 2.576", "Si 3.19 0 2.576", "Si -3.19 0 2.576", "Si 0 -3.19 2.576", "Mo 0 3.2 -2.619", "Mo -3.2 0 -2.619", "Mo 3.2 0 -2.619", "Mo 0 -3.2 -2.619"]}}, "run_times": ["r²SCAN relaxation of the perfect crystal in our DFT code (3 atoms): 12 s on 8 vCPUs (AMD EPYC).", "r²SCAN relaxations from several starts, without symmetry, in our DFT code, 3 runs (81 to 82 atoms): 1,155 to 1,715 s each on 16 vCPUs (AMD EPYC).", "r²SCAN relaxation in our DFT code, 4 runs (225 to 226 atoms): 257 to 952 s each on 16 vCPUs (AMD EPYC).", "r²SCAN search for lower electronic states in our DFT code, 3 runs (81 to 82 atoms): 409 to 697 s each on 16 vCPUs (AMD EPYC).", "PBEsol stresses of the perfect crystal, for its volume, in our DFT code (3 atoms): 15 s on 8 vCPUs (AMD EPYC).", "PBEsol search for lower electronic states in our DFT code, 3 runs (81 to 82 atoms): 150 to 279 s each on 16 vCPUs (AMD EPYC).", "RPBE stresses of the perfect crystal, for its volume, in our DFT code (3 atoms): 17 s on 8 vCPUs (AMD EPYC).", "RPBE search for lower electronic states in our DFT code, 3 runs (81 to 82 atoms): 187 to 304 s each on 16 vCPUs (AMD EPYC).", "r²SCAN residual resistivity in our DFT code, 8 runs (81 to 226 atoms): 82 to 436 s each on 16 vCPUs (AMD EPYC).", "PBEsol residual resistivity in our DFT code, 3 runs (225 to 226 atoms): 238 to 350 s each on 16 vCPUs (AMD EPYC).", "RPBE residual resistivity in our DFT code, 3 runs (225 to 226 atoms): 295 to 334 s each on 16 vCPUs (AMD EPYC).", "LAK stresses of the perfect crystal, for its volume, in our DFT code (3 atoms): 19 s on 8 vCPUs (AMD EPYC).", "LAK residual resistivity in our DFT code, 3 runs (225 to 226 atoms): 323 to 465 s each on 16 vCPUs (AMD EPYC).", "r²SCAN single point on the perfect supercell in our DFT code, 2 runs (81 to 225 atoms): 13 to 27 s each on 16 vCPUs (AMD EPYC).", "PBEsol single point on the perfect supercell in our DFT code (225 atoms): 24 s on 16 vCPUs (AMD EPYC).", "RPBE single point on the perfect supercell in our DFT code (225 atoms): 25 s on 16 vCPUs (AMD EPYC).", "r²SCAN stresses of the perfect crystal, for its volume, in our DFT code (3 atoms): 15 s on 8 vCPUs (AMD EPYC)."]}